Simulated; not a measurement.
{"formula": "Ba3MgTa2O9", "space_group": "P-3m1", "property": "the electronic and static permittivities, Born charges and optical vibrations at Γ", "method": {"name": "the dielectric response, starting from the crystal as relaxed in B3LYP", "program": "our DFT code", "run_in": "B3LYP", "by_quantity": ["birefringence: B3LYP, of the electrons alone, at long wavelengths; in size", "refractive index: B3LYP, of the electrons alone, at long wavelengths"], "in_general": "Perturbation theory gives the electronic permittivity and, except in most magnets, the Born charges. Where it can't take the ground state's functional, another stands in. Harmonic vibrations give the ions' part. Against measurements, r²SCAN's electronic permittivity was typically 5% off (HSE06's 2%), at worst 31% high or 66% low, and the top frequency 3%. Across 120 crystals, r²SCAN's static permittivity was typically 4% off below 20, and 21% above. Our DFT code gives the electrons' response and force constants. A repeat uses VASP. Our own scripts take slopes where runs give only forces or Berry phases, impose symmetry and sum rules, find the modes, and apply Gonze and Lee's formulas.", "caveats": ["Our DFT code calculated the response to a field and the vibrations at Γ by perturbation theory in B3LYP, for the relaxed crystal. The force constants come from a coarser k-mesh than usual, and are corrected by the change that r²SCAN shows between the two. The field's k-mesh was a little too coarse. So the response is corrected by two thirds of the change that r²SCAN shows from that mesh to a converged one, since HSE06's electronic permittivity changed by about that share in our tests."]}, "structure": {"cell": {"a": 5.831, "c": 7.166}, "sites": [["Ba", "1a", 0, 0, 0], ["Ba", "2d", "1/3", "2/3", 0.3361], ["Mg", "1b", 0, 0, 0.5], ["Ta", "2d", "1/3", "2/3", 0.8232], ["O", "3e", 0.5, 0, 0], ["O", "6i", 0.1727, 0.8273, 0.6761]], "relaxed_in": "B3LYP", "starting_structure": "a measured one from the Crystallography Open Database"}, "values": {"electronic_permittivity": 4.02, "static_permittivity": 32.9, "refractive_index": 2.005, "birefringence": 0.023, "lowest_optical_vibration_at_Γ_in_cm⁻¹": 94, "highest_vibration_at_Γ_without_the_longitudinal_shift_in_cm⁻¹": 799, "highest_vibration_at_Γ_with_the_longitudinal_shift_in_cm⁻¹": 801}, "notes_on_the_results": {"notes": ["Our DFT code calculated the response to a field and the vibrations at Γ by perturbation theory in B3LYP, for the relaxed crystal. The force constants come from a coarser k-mesh than usual, and are corrected by the change that r²SCAN shows between the two. The field's k-mesh was a little too coarse. So the response is corrected by two thirds of the change that r²SCAN shows from that mesh to a converged one, since HSE06's electronic permittivity changed by about that share in our tests. Uncorrected, its mean is 4.00.", "Electronic permittivity ε∞, with the ions held: 4.05 in the plane of a and b and 3.96 along c, with a mean of 4.02. Well below the gap and above the vibrations, the mean gives a refractive index of 2.005, and the birefringence is 0.023, with the lower index for a field along c.", "Born charges in e, as means over directions: Ba1 +2.71 (principal values +2.15, +2.99 and +2.99), Ba2 +2.75, Mg +2.78, Ta +6.29, O1 −2.84 (principal values −4.85, −1.86 and −1.80), O2 −2.51 (principal values −3.56, −1.99 and −1.98).", "Static permittivity, with the ions free and the cell held: 36.5 in the plane of a and b and 25.9 along c, with a mean of 32.9. Of the 28.9 that the ions add to the mean, 12.9 comes from the vibration at 198 cm⁻¹ (kinetic energy 71% O and 27% Ta), 5.89 from that at 126 cm⁻¹ (63% Ba, 18% O and 18% Ta) and 3.81 from that at 252 cm⁻¹ (45% O, 43% Mg and 11% Ta). The lowest vibration that adds 0.1 or more is at 105 cm⁻¹ (89% Ba), and adds 0.51. The polar vibrations' mean frequency, weighted by what each adds and taken over inverse squares, is 166 cm⁻¹.", "Optical vibrations at Γ, without the longitudinal shift, run from 94 to 799 cm⁻¹, and number 42. The lowest one's kinetic energy is 92% Ba, and the highest one's 100% O. With the field that a long polar wave brings, the highest frequency in any direction is 801 cm⁻¹."]}, "run_times": {"this_calculation": ["Our DFT code, B3LYP DFPT Γ-point phonons with their ground state (15 atoms, 18 k-points): 4.9 min on 16 vCPUs (AMD EPYC).", "Our DFT code, r²SCAN DFPT Γ-point phonons with their ground state (15 atoms, 18 k-points): 2.4 min on 4 vCPUs (AMD EPYC).", "Our DFT code, r²SCAN DFPT Γ-point phonons with their ground state (15 atoms, 4×4×4 k-mesh): 4.7 min on 16 vCPUs (Intel Xeon).", "Our DFT code, B3LYP single point (15 atoms, 18 k-points): 14 s on 16 vCPUs (AMD EPYC).", "Our DFT code, B3LYP DFPT permittivity and Born charges with their ground state (15 atoms, 18 k-points): 75 s on 16 vCPUs (AMD EPYC).", "Our DFT code, r²SCAN DFPT permittivity and Born charges with their ground state (15 atoms, 18 k-points): 54 s on 4 vCPUs (Intel Xeon).", "Our DFT code, r²SCAN DFPT permittivity and Born charges with their ground state (15 atoms, 4×4×4 k-mesh, 4×4×4 k-mesh for the field's response in a reduced basis): 66 s on 16 vCPUs (AMD EPYC).", "Together these used 3.5 vCPU-hours."]}}